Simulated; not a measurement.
{"formula": "BaPdCuAl", "space_group": "R3m", "property": "orbital make-up of the electronic states", "method": {"name": "r²SCAN, with Löwdin's projections of the states", "program": "our DFT code", "known_error": "In our tests on 61 crystals, our DFT code and VASP agreed within 0.05 eV on a centre and 1 point on a share nine times in ten, but another choice of orbitals often changes a share by 10 to 60% of itself, and typically moves a centre by 0.1 eV, or by 0.3 for an early metal's d and 0.7 for a metal's p."}, "notes": ["Our DFT code projects the states on free atoms' orbitals, made orthogonal by Löwdin's method, and our own script averages over energy, so counts and shares are approximate.", "A shell's centre is the mean energy of the middle 80% of its filled states, over all its element's atoms, and its marks are the means around their 10% and 90% points. Its count includes its share of the bonds, so a formally empty shell has one too.", "Energies are from the Fermi level, and states are counted down to −12 eV, or −17 for Ba 5p and Al 3p. A shell may have gaps between its marks, so its centre is a mean and needn't be a level. Weight in a distant band can pull a mark far out, and the centre too.", "Densities of states are of both spins, and are converged to about 5%, except beside narrow peaks and in dips. Those at the Fermi level are averaged over about 0.1 eV, so beside a steep edge they take in its tail.", "The rest of the states lies in shells that aren't named, such as most elements' outer s, or in no orbital, as between the atoms. Most metals' empty p shells aren't projected on, so their neighbours' counts and shares take in part of that weight.", "The empty d shell of Ba is projected on for the shares, and not for the counts.", "The d shell of Ba is wide enough to take in part of the neighbours' states, so its weight at the Fermi level can be too high.", "These states are calculated without spin–orbit coupling, which would split Ba 5p."], "values": {"filled_shells": {"Ba 5p": {"electrons_per_atom": 6.0, "centre_eV": -14.04, "lower_mark_eV": -14.3, "upper_mark_eV": -13.8}, "Pd 4d": {"electrons_per_atom": 9.5, "centre_eV": -3.37, "lower_mark_eV": -4.7, "upper_mark_eV": -2.1}, "Cu 3d": {"electrons_per_atom": 9.8, "centre_eV": -3.07, "lower_mark_eV": -4.1, "upper_mark_eV": -2.3}, "Al 3p": {"electrons_per_atom": 2.6, "centre_eV": -2.54, "lower_mark_eV": -5.4, "upper_mark_eV": -0.3}}, "states_at_the_fermi_level_per_eV_per_atom": 0.63, "mean_states_per_eV_per_atom_in_ranges_from_the_fermi_level": {"−1.5 to 0 eV": 0.43, "−0.3 to 0 eV": 0.47, "0 to 0.3 eV": 0.68, "0 to 1.5 eV": 0.6}, "shares_at_the_fermi_level_percent": {"Al 3p": 41, "Ba 5d": 27, "Pd 4d": 10, "Cu 3d": 5, "the rest": 19}, "states_at_the_fermi_level_per_eV_per_atom_of_its_element": {"Ba 5d": 0.67, "Pd 4d": 0.24, "Cu 3d": 0.11, "Al 3p": 1.02}}, "structure": {"cell": {"a": 4.381, "c": 17.071}, "sites": [["Ba", "3a", 0, 0, 0], ["Pd", "3a", 0, 0, 0.1902], ["Cu", "3a", 0, 0, 0.8125], ["Al", "3a", 0, 0, 0.504]], "relaxed_in": "r²SCAN", "starting_structure": "a calculated one from the Alexandria database"}, "ground_state": {"method": "r²SCAN", "program": "our DFT code", "energy_above_hull_meV_per_atom": 8, "magnetic_order": "none"}, "notes_on_the_results": {"notes": ["Within 1.5 eV of the Fermi level the density of states, per eV and atom and averaged over about 0.1 eV, is highest (0.87) at +0.95 eV. It stays above half of that from −0.18 to +1.28 eV. Within 1.5 eV of the Fermi level it is lowest (0.36) at −1.00 eV."]}, "run_times": {"this_property": ["Our DFT code, r²SCAN single point with density of states, 2 runs (4 atoms, 10×10×10 k-mesh, 18×18×18 k-mesh for the density of states): 21 to 24 s each on 16 vCPUs (AMD EPYC).", "Of these, the runs added for the analysis of the shells (methods run: r²SCAN) used 6.4 vCPU-minutes.", "Of these, the runs added for the analysis of the Fermi level (methods run: r²SCAN) used 5.6 vCPU-minutes.", "A calculation may also rest on runs that weren't added for it."]}}